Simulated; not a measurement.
{"formula": "ZnNi4O5", "space_group": "Immm", "property": "infrared spectrum", "method": {"name": "r²SCAN+U (U = 2.4 eV on Ni), from the harmonic vibrations at Γ and the Born charges, with those charges from Berry phases, and with the electronic permittivity in HSE06", "program": "dft", "known_error": "In our tests of r²SCAN on 200 measured infrared and Raman lines of 41 crystals, half of the frequencies were within 1.6% and nine in ten within 7%, soft ones worst, but no intensity was compared with a measurement; none of those tests was on a magnet."}, "notes": ["By symmetry, the optical modes are 4Ag + 4B2g + 4B3g, seen in Raman spectra alone; and 5B1u + 5B2u + 5B3u, seen in infrared spectra alone.", "Only a few kinds of bond are examined in naming a mode's motion, so it may also stretch others.", "The magnetic order has less symmetry than the atoms, and the modes are averaged over its domains, so any splitting that it causes is left out.", "The lines are at their harmonic, transverse frequencies. Stability away from Γ wasn't calculated. Intensities are areas, averaged over directions and for a mole of the formula as it's written. A relative one has the largest as 100, and is null where symmetry forbids the line. Brackets give the direction of the field that is absorbed. Only the main shares of the kinetic energy are given.", "The remaining notes are on the crystal's structure and ground state.", "In our tests on oxides of divalent Mn or Ni, the gap in r²SCAN with a U was mostly too narrow, by up to 1.8 eV.", "r²SCAN+U can choose the wrong magnetic order, or give one to a crystal that really has none."], "caution": "Some of these results are doubtful; see the notes after them.", "structure": {"cell": {"a": 2.974, "b": 4.195, "c": 14.848}, "sites": [["Zn", "2a", 0, 0, 0], ["Ni", "4i", 0, 0, 0.2008], ["Ni", "4i", 0, 0, 0.3994], ["O", "2d", 0.5, 0, 0.5], ["O", "4j", 0.5, 0, 0.102], ["O", "4j", 0.5, 0, 0.3003]], "relaxed_in": "r²SCAN+U (U = 2.4 eV on Ni)", "starting_structure": "a calculated one from the Materials Project"}, "values": {"infrared_active_lines": 15, "strongest_line_cm-1": 360, "its_intensity_km_per_mol": 1871, "total_intensity_km_per_mol": 5717, "highest_polar_longitudinal_frequency_cm-1": 588, "lines": [{"frequency_cm-1": 139, "symmetry": "B3u (∥ a)", "relative_intensity": 2, "raman_active": false, "kinetic_energy": "Zn 80%, Ni 17%"}, {"frequency_cm-1": 148, "symmetry": "B2u (∥ b)", "relative_intensity": 0, "raman_active": false, "kinetic_energy": "Zn 51%, Ni 39%"}, {"frequency_cm-1": 162, "symmetry": "B3g", "relative_intensity": null, "raman_active": true, "kinetic_energy": "Ni 85%, O 15%"}, {"frequency_cm-1": 168, "symmetry": "B2g", "relative_intensity": null, "raman_active": true, "kinetic_energy": "Ni 87%"}, {"frequency_cm-1": 185, "symmetry": "B3u (∥ a)", "relative_intensity": 0, "raman_active": false, "kinetic_energy": "Ni 90%"}, {"frequency_cm-1": 192, "symmetry": "B2g", "relative_intensity": null, "raman_active": true, "kinetic_energy": "Ni 91%"}, {"frequency_cm-1": 204, "symmetry": "B1u (∥ c)", "relative_intensity": 3, "raman_active": false, "kinetic_energy": "Zn 62%, Ni 34%"}, {"frequency_cm-1": 227, "symmetry": "Ag", "relative_intensity": null, "raman_active": true, "kinetic_energy": "Ni 95%"}, {"frequency_cm-1": 235, "symmetry": "B2u (∥ b)", "relative_intensity": 2, "raman_active": false, "kinetic_energy": "Ni 65%, Zn 28%"}, {"frequency_cm-1": 253, "symmetry": "Ag", "relative_intensity": null, "raman_active": true, "kinetic_energy": "Ni 91%"}, {"frequency_cm-1": 254, "symmetry": "B1u (∥ c)", "relative_intensity": 0, "raman_active": false, "kinetic_energy": "Ni 74%, Zn 18%"}, {"frequency_cm-1": 257, "symmetry": "B3g", "relative_intensity": null, "raman_active": true, "kinetic_energy": "Ni 97%"}, {"frequency_cm-1": 328, "symmetry": "B3u (∥ a)", "relative_intensity": 17, "raman_active": false, "kinetic_energy": "O 93%", "motion": "stretches Ni–O"}, {"frequency_cm-1": 329, "symmetry": "B2g", "relative_intensity": null, "raman_active": true, "kinetic_energy": "O 87%"}, {"frequency_cm-1": 360, "symmetry": "B1u (∥ c)", "relative_intensity": 100, "raman_active": false, "kinetic_energy": "O 78%, Ni 22%", "motion": "stretches Ni–O"}, {"frequency_cm-1": 370, "symmetry": "B2u (∥ b)", "relative_intensity": 92, "raman_active": false, "kinetic_energy": "O 77%, Ni 21%", "motion": "stretches Ni–O"}, {"frequency_cm-1": 378, "symmetry": "B3u (∥ a)", "relative_intensity": 74, "raman_active": false, "kinetic_energy": "O 81%, Ni 18%", "motion": "stretches Ni–O"}, {"frequency_cm-1": 390, "symmetry": "B3g", "relative_intensity": null, "raman_active": true, "kinetic_energy": "O 85%, Ni 15%", "motion": "stretches Ni–O"}, {"frequency_cm-1": 392, "symmetry": "B3u (∥ a)", "relative_intensity": 8, "raman_active": false, "kinetic_energy": "O 92%", "motion": "stretches Ni–O"}, {"frequency_cm-1": 396, "symmetry": "B2u (∥ b)", "relative_intensity": 6, "raman_active": false, "kinetic_energy": "O 87%", "motion": "stretches Ni–O"}, {"frequency_cm-1": 402, "symmetry": "B2g", "relative_intensity": null, "raman_active": true, "kinetic_energy": "O 92%", "motion": "stretches Ni–O"}, {"frequency_cm-1": 449, "symmetry": "B1u (∥ c)", "relative_intensity": 0, "raman_active": false, "kinetic_energy": "O 96%", "motion": "stretches Ni–O"}, {"frequency_cm-1": 455, "symmetry": "Ag", "relative_intensity": null, "raman_active": true, "kinetic_energy": "O 95%", "motion": "stretches Ni–O"}, {"frequency_cm-1": 457, "symmetry": "B3g", "relative_intensity": null, "raman_active": true, "kinetic_energy": "O 97%", "motion": "stretches Ni–O"}, {"frequency_cm-1": 468, "symmetry": "B2u (∥ b)", "relative_intensity": 0, "raman_active": false, "kinetic_energy": "O 97%", "motion": "stretches Zn–O and Ni–O"}, {"frequency_cm-1": 531, "symmetry": "B1u (∥ c)", "relative_intensity": 0, "raman_active": false, "kinetic_energy": "O 92%", "motion": "stretches Ni–O"}, {"frequency_cm-1": 538, "symmetry": "Ag", "relative_intensity": null, "raman_active": true, "kinetic_energy": "O 91%", "motion": "stretches Ni–O"}]}, "ground_state": {"method": "r²SCAN+U", "program": "dft", "energy_above_hull_meV_per_atom": 24, "magnetic_order": "antiferromagnetic"}, "notes_on_the_results": {"notes": ["Those differ slightly, which adds to the error of any difference between the runs, and can by itself fail a check.", "The field's k-mesh was a little too coarse. So HSE06's response is corrected by half of the change that PBEsol+U shows from that mesh to a converged one, since HSE06's electronic permittivity changed by about that share in our tests. Uncorrected, the mean electronic permittivity is 4.91. In our tests HSE06's electronic permittivity was 5% below the measured one in MnO, and 7 to 25% below PBEsol+U's in four oxides.", "The second strongest line, at 370 cm⁻¹, is 92% as strong as the strongest, so a small error could make them change places.", "The Born charges, as means over directions and each element's atoms, are 2.47 for Zn, 2.16 for Ni and −2.22 for O."]}, "run_times": {"this_property": ["r²SCAN+U finite-difference Γ-point phonons with their ground state (20 atoms, 96 k-points, spin-polarised): 9.7 min on 16 vCPUs (AMD EPYC).", "r²SCAN+U single point with Berry-phase polarisation, 21 runs (20 atoms, 400 k-points, spin-polarised): 32 s to 1.9 min each on 16 vCPUs, summing to 26 min.", "HSE06 single point (20 atoms, 24 k-points, spin-polarised): 61 s on 16 vCPUs (Intel Xeon).", "HSE06 DFPT permittivity and Born charges with their ground state (20 atoms, 24 k-points, spin-polarised): 36 min on 16 vCPUs (AMD EPYC).", "PBEsol+U single point (20 atoms, 60 k-points, spin-polarised): 19 s on 4 vCPUs (AMD EPYC).", "PBEsol+U single point (20 atoms, 225 k-points, spin-polarised): 13 s on 16 vCPUs (AMD EPYC).", "PBEsol+U single point with band energies, 2 runs (20 atoms, 225 k-points, spin-polarised): 13 s (bands at 10 k-points) and 21 s (bands at 114 k-points) on 16 vCPUs (AMD EPYC).", "PBEsol+U DFPT permittivity and Born charges with their ground state (20 atoms, 24 k-points, spin-polarised): 1.8 min on 16 vCPUs (AMD EPYC).", "PBEsol+U DFPT permittivity and Born charges with their ground state (20 atoms, 96 k-points, further k-points of its own for the field's response, spin-polarised): 58 s on 16 vCPUs (AMD EPYC).", "Together these used 20 vCPU-hours."]}}